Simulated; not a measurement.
{"formula": "YTiO3", "space_group": "Pnma", "property": "relaxed structure and ground state", "method": {"name": "r²SCAN+D4", "program": "dft", "in_general": "The crystal is relaxed with density functional theory in a plane-wave PAW code, using r²SCAN+D4, with spin. That is r²SCAN, a meta-GGA functional, with the D4 correction for dispersion forces. DFT starts from a learned potential's guess (PET-MAD or PET-OMat) where that lies near the starting structure, and from the starting structure too where the guess goes far. A few collinear magnetic orders are tried wherever a moment survives, and the relaxation keeps the starting symmetry unless such an order lowers it. All this is at 0 K, for perfectly ordered crystals, without zero-point energy, spin–orbit coupling or a Hubbard U. D4 adds an attraction between pairs of atoms, whose strength goes by their elements, their numbers of neighbours and their estimated charges, and a term for triples. For many elements the pairs' strength can change abruptly with the number of neighbours, which put steps of up to 40 meV per atom in the energies of their measured crystals as we scaled the cells. Such steps turned up with Be, Na, Mg, K, Ca, Cr, Mn, Fe, Co, Ni, Rb, Sr, Tc, Ru, Pd, In, Sn, Cs, Ba, Eu, Re, Os, Tl and Pb, though seldom with some of them. Smaller ones, of up to about 7 meV per atom, also turned up with some of the other elements, most often Mo and W."}, "structure": {"cell": {"a": 5.697, "b": 7.579, "c": 5.293}, "sites": [["Y", "4c", 0.0751, 0.25, 0.4761], ["Ti", "4a", 0, 0, 0], ["O", "4c", 0.4568, 0.25, 0.6226], ["O", "8d", 0.1927, 0.5573, 0.6903]], "relaxed_in": "r²SCAN+D4", "starting_structure": "a measured one from the Crystallography Open Database", "before_relaxation": {"space_group": "Pnma", "cell": {"a": 5.689, "b": 7.609, "c": 5.335}, "sites": [["Y", "4c", 0.0734, 0.25, 0.4789], ["Ti", "4a", 0, 0, 0], ["O", "4c", 0.4575, 0.25, 0.6209], ["O", "8d", 0.1906, 0.5582, 0.6903]]}}, "values": {"volume_Å3_per_atom": 11.43, "density_g_per_cm3": 5.37, "formation_energy_eV_per_atom": -3.591, "band_gap_eV": 0.12, "least_direct_gap_eV": 0.28, "magnetic_order": "ferromagnetic", "net_spin_moment_μB_per_formula_unit": 1.0, "largest_atomic_spin_moment_μB": 0.65}, "measured": ["Measured at 293 K: a = 5.689 Å, b = 7.609 Å and c = 5.335 Å (Hester et al., Acta Crystallographica B, 1997; COD 2101923). The relaxed volume is 1.0% smaller. In the measured cell, the relaxed fractional coordinates put every atom within 0.02 Å of its measured place."], "notes_on_the_results": {"notes": ["Relaxed YTiO₃: space group Pnma, 20 atoms in the primitive cell, 11.43 Å³ per atom, 5.37 g/cm³", "Neighbours: Y has 8 O at 2.23 to 2.68 Å [1 more O at 3.24 Å]. Ti has 6 O (4 at 2.02 and 2 at 2.07 Å) [TiO₆ octahedron, angles 86 to 94°]. O1 has 2 Ti at 2.02 Å (140° apart) and 2 Y at 2.23 and 2.31 Å. O2 has 2 Ti at 2.02 and 2.07 Å (144° apart) and 3 Y (1 at 2.29, 1 at 2.48 and 1 at 2.68 Å). The shortest Y–Ti distance is 3.08 Å, Y–Y 3.72 Å and Ti–Ti 3.79 Å.", "Formation energy: −3.591 eV per atom, from hcp Y (space group P6_3/mmc, ferromagnetic in r²SCAN+D4, unlike the real metal; the moments lower it by about 40 meV per atom), ω-Ti (space group P6/mmm; r²SCAN+D4 puts this form 18 meV per atom lower than hcp Ti) and O₂ molecules.", "Magnetism: ferromagnetic, with a net moment of 1.00 μB per formula unit (μ₀M = 0.204 T). The pairs that O bridges at over 140° are Ti–O–Ti at 3.89 Å (144°). The moments within atomic spheres, whose radii are about 0.4 of each atom's shortest bond and so grow with it, are Ti 0.65 μB.", "This is the lowest state found from 18 collinear starts. On the structure relaxed from parallel spins, rougher runs with fewer k-points give the states these energies in meV per Ti, by the share of Ti–Ti pairs that are opposed: parallel, 0; half at 3.79 Å, none at 3.89 Å and none at 5.29 Å, +4.8; all at 3.79 Å, none at 3.89 Å and none at 5.29 Å, +10.4; none at 3.79 Å, half at 3.89 Å and all at 5.29 Å, +18.8; none at 3.79 Å, all at 3.89 Å and none at 5.29 Å, +42. With each relaxed and with the full k-points, the best other state of short period lies 10.3 meV per Ti higher. An order that turns over less often, as with two layers up and two down, or unevenly, as with one spin in four, lies closer to parallel spins, at +4.9 meV per Ti with the full k-points, but isn't counted as the best other state. The list leaves out further states, from +19.6 up.", "Band gap (r²SCAN+D4): 0.12 eV, indirect, from a point near k = (0.42, 0.46, 0) to Γ. Both edges belong to the majority spin. The least direct gap within one spin is 0.28 eV, at a point near k = (0, 0.17, 0). Here k is in the reciprocal axes of the conventional cell."]}, "run_times": {"this_calculation": ["r²SCAN+D4 single point, 5 runs (20 atoms): from 7 s (72 k-points, light settings) to 23 s (36 k-points, spin-polarised) on 4 vCPUs (AMD EPYC), summing to 91 s.", "r²SCAN+D4 single point, 21 runs (spin-polarised): from 7 s (20 atoms, 72 k-points, light settings) to 63 s (40 atoms, 36 k-points, light settings) on 16 vCPUs, summing to 8.5 min.", "r²SCAN+D4 relaxation, 2 runs (20 atoms, spin-polarised): 79 s (180 k-points, 7 steps) and 96 s (200 k-points, 4 steps) on 16 vCPUs (AMD EPYC).", "r²SCAN+D4 single point with band energies, 3 runs (20 atoms, 200 k-points, spin-polarised): from 18 s (bands at 19 k-points) to 40 s (bands at 30 k-points) on 16 vCPUs, summing to 90 s.", "Together these used 3.5 vCPU-hours."]}}